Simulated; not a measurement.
{"formula": "MgZn2BeO4", "space_group": "I-42m", "property": "effective masses", "method": {"name": "r²SCAN without spin–orbit coupling or phonons, as the bare bands' conductivity masses, averaged over each edge's carriers at 300 K", "program": "The DFT code and BoltzTraP2 26.3.1", "known_error": "In our tests against HSE06 with spin–orbit coupling, r²SCAN's mean masses were 8% off for the electrons of 12 semiconductors and 13% off for the holes of nine, which were mostly too light."}, "notes": ["A carrier's mass is the harmonic mean over directions.", "The distance to the next band is the least at one k-point, among the states within 0.1 eV of the edge.", "The remaining notes are on the crystal's structure and ground state.", "The gap in r²SCAN is typically 20 to 30% too narrow, by our tests."], "structure": {"cell": {"a": 4.387, "c": 8.591}, "sites": [["Mg", "2a", 0, 0, 0], ["Zn", "4d", 0, 0.5, 0.25], ["Be", "2b", 0, 0, 0.5], ["O", "8i", 0.2212, 0.2212, 0.3888]], "relaxed_in": "r²SCAN", "starting_structure": "a calculated one from the Alexandria database"}, "values": {"electron_mass_mₑ": 0.33, "electron_masses_by_direction_mₑ": {"in the ab plane": 0.33, "along c": 0.33}, "electron_density_of_states_mass_mₑ": 0.33, "effective_density_of_conduction_states_at_300_K_per_cm3": 4.7e+18, "conduction_bottom_at": "Γ", "distance_to_the_next_conduction_band_eV": 3.61, "hole_mass_mₑ": 2.1, "hole_masses_by_direction_mₑ": {"in the ab plane": 2.1, "along c": 2.2}, "hole_density_of_states_mass_mₑ": 3.5, "effective_density_of_valence_states_at_300_K_per_cm3": 1.6e+20, "valence_top_at": "Γ", "distance_to_the_next_valence_band_eV": 0.0}, "ground_state": {"method": "r²SCAN", "program": "dft", "energy_above_hull_meV_per_atom": 76, "magnetic_order": "none"}, "notes_on_the_results": {"notes": ["Two bands meet at the valence top."]}, "run_times": {"this_property": ["r²SCAN single point with band energies, 6 runs (8 atoms, 128 k-points): from 12 s (bands at 39 k-points) to 42 s (bands at 320 k-points) on 4 vCPUs (Intel Xeon), summing to 2.9 min.", "BoltzTraP2, band interpolation and Boltzmann transport (8 atoms, 4 bands, 504 irreducible k-points): 27 s on 4 vCPUs (AMD EPYC).", "Together these used 13 vCPU-minutes."]}}